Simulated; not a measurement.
{"formula": "CrFe2Ni6", "space_group": "Fmmm", "property": "electric field gradients and quadrupole couplings", "method": {"name": "r²SCAN", "program": "our DFT code", "known_error": "In our tests on 74 crystals, none a known magnet or with a U, 83 quadrupole couplings lay typically 10% from the measured ones, but small ones can be far off, and in four salts with nearly degenerate d orbitals Fe's Mössbauer splittings were mostly 1.6 to 3 times too large."}, "notes": ["The gradients are for atoms at rest. Vzz is the tensor's principal value of largest size. A coupling is the size of eQVzz/h, for the isotope's tabulated quadrupole moment Q (Stone, IAEA, INDC(NDS)-0833, 2021). A site's number counts its element's sites in the structure's order.", "The gradients are those of the magnetic state, whose order, uneven filling of the orbitals or slight distortion can give a site a gradient or an asymmetry that the structure's symmetry forbids. Where it makes a site's atoms differ, the largest is given. An NQR line leaves out the hyperfine field of that order, which would split it.", "The remaining notes are on the crystal's structure and ground state.", "r²SCAN puts the magnetic metals Cr, Fe and Co too low in energy beside many of their compounds, so one that has been made can seem unstable, most of all where that element is among its competing phases.", "r²SCAN can give a metal moments that are too large, or that the real one lacks, and can choose the wrong order."], "caution": "Some of these results are doubtful; see the notes after them.", "structure": {"cell": {"a": 3.524, "b": 10.688, "c": 10.544}, "sites": [["Cr", "4a", 0, 0, 0], ["Fe", "8h", 0, 0.3345, 0], ["Ni", "8i", 0, 0, 0.331], ["Ni", "16m", 0, 0.1683, 0.1667]], "relaxed_in": "r²SCAN", "starting_structure": "a calculated one from the Alexandria database"}, "values": {"sites": {"Cr": {"Vzz_1e21_V_per_m2": -0.3, "asymmetry": 0.75, "Vzz_axis": "along a", "isotope": "53Cr", "quadrupole_coupling_size_MHz": 1.07, "highest_NQR_line_MHz": 0.584}, "Fe": {"Vzz_1e21_V_per_m2": 1.43, "asymmetry": 0.51}, "Ni1": {"Vzz_1e21_V_per_m2": 1.81, "asymmetry": 0.73, "isotope": "61Ni", "quadrupole_coupling_size_MHz": 7.1, "highest_NQR_line_MHz": 3.85}, "Ni2": {"Vzz_1e21_V_per_m2": 1.02, "asymmetry": 0.45, "isotope": "61Ni", "quadrupole_coupling_size_MHz": 4.0, "highest_NQR_line_MHz": 2.07}}}, "ground_state": {"method": "r²SCAN", "program": "our DFT code", "energy_above_hull_meV_per_atom": 96, "magnetic_order": "ferrimagnetic"}, "notes_on_the_results": {"notes": ["By Löwdin's projections, Cr's d orbitals hold 5.10 electrons, and dxy + dx²−y² − (dxz + dyz)/2 − dz² is −0.03, with z along the axis of Vzz. These counts move charge from anions to cations, so they compare only between sites with like neighbours, and to about 0.03 electron. A positive imbalance makes Vzz more positive, but uneven p orbitals, which aren't counted, often outweigh it.", "The gradient at Ni1 and Ni2 is less sure than the known error says. In our repeats of gradients over 0.3 × 10²¹ V/m² that passed our other checks, our DFT code's and VASP's sizes differed by over a quarter at 17 of 48 sites of Ni and 12 of 44 of Ir, against 4% of all others.", "At Fe, Ni1 and Ni2, a coarser mesh of k-points may change the gradient by up to a quarter, or by 0.04 × 10²¹ V/m² where it is small."]}, "run_times": {"this_property": ["Our DFT code, r²SCAN single point with electric field gradients, 2 runs (9 atoms, spin-polarised): 77 s (2,187 k-points) and 2.1 min (3,993 k-points) on 16 vCPUs (AMD EPYC).", "Our DFT code, r²SCAN single point (9 atoms, 900 k-points, spin-polarised): 51 s on 16 vCPUs (AMD EPYC).", "Together these used 68 vCPU-minutes."]}}